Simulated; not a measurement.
{"formula": "Ag", "space_group": "Fm-3m", "property": "relaxed structure and ground state", "method": {"name": "LDA", "program": "dft", "in_general": "The crystal is relaxed with density functional theory in a plane-wave PAW code, using LDA, the local density approximation, with spin. DFT starts from a learned potential's guess (PET-MAD or PET-OMat) where that lies near the starting structure, and from the starting structure too where the guess goes far. A few collinear magnetic orders are tried wherever a moment survives, and the relaxation keeps the starting symmetry unless such an order lowers it. All this is at 0 K, for perfectly ordered crystals, without zero-point energy, spin–orbit coupling, a Hubbard U or long-range dispersion forces."}, "values": {"volume_Å3_per_atom": 16.01, "density_g_per_cm3": 11.19, "formation_energy_eV_per_atom": 0.0, "band_gap_eV": 0.0, "magnetic_order": "none"}, "structure": {"cell": {"a": 4.001}, "sites": [["Ag", "4a", 0, 0, 0]], "relaxed_in": "LDA", "starting_structure": "a measured one from the Crystallography Open Database", "before_relaxation": {"space_group": "Fm-3m", "cell": {"a": 4.086}, "sites": [["Ag", "4a", 0, 0, 0]]}}, "measured": ["Measured at 293 K: a = 4.086 Å (Suh et al., Journal of Materials Science, 1988; COD 9013045). The relaxed volume is 6.1% smaller."], "notes_on_the_results": {"notes": ["Relaxed Ag: space group Fm-3m, 1 atom in the primitive cell, 16.01 Å³ per atom, 11.19 g/cm³", "Neighbours: Ag has 12 Ag at 2.83 Å [cuboctahedron].", "Formation energy: 0.000 eV per atom, from fcc Ag (space group Fm-3m).", "Magnetism: no moments. No lower state came from starting with parallel spins.", "Band gap (LDA): none, so it is a metal. The density of states at the Fermi level, averaged over about 0.1 eV, is 0.26 per eV per atom."]}, "run_times": {"this_calculation": ["LDA single point, 3 runs (1 atom): from 1 s (8×8×8 k-mesh, spin-polarised) to 3 s (15×15×15 k-mesh, spin-polarised, light settings) on 4 vCPUs, summing to 6 s.", "LDA relaxation, 2 runs (1 atom): 4 s (17×17×17 k-mesh, 5 steps) and 9 s (23×23×23 k-mesh, 4 steps) on 4 vCPUs (AMD EPYC).", "LDA single point with band energies (1 atom, 14×14×14 k-mesh, bands at 376 k-points): 3 s on 4 vCPUs (AMD EPYC).", "Together these used 88 vCPU-seconds."]}}